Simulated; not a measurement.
{"formula": "Sc2TiTaN4", "space_group": "P2/m", "property": "plasma frequency and Fermi velocity", "method": {"name": "r²SCAN", "program": "The DFT code and BoltzTraP2 26.3.1", "known_error": "In our tests on 28 metals, its plasma frequencies missed the measured ones by 13% in the median and were mostly too high, most of all in the magnets Fe and FeSn, at 1.7 and 2.6 times the measured."}, "notes": ["BoltzTraP2 interpolated the bands from 13982 irreducible k-points. The sums over the Fermi surface are at 300 K, without spin–orbit coupling. The plasma frequency is Drude's, unscreened. All electrons are taken to have one mean free path λ, which isn't calculated. Correlations that make electrons heavier are left out."], "values": {"plasma_frequency_eV": 5.97, "rms_fermi_velocity_1e5_m_per_s": 6.48, "resistivity_times_mean_free_path_1e-16_ohm_m2": 9.5, "lowest_plasma_frequency_eV": 5.21, "highest_plasma_frequency_eV": 6.32, "resistivity_times_mean_free_path_along_best_axis_1e-16_ohm_m2": 8.63, "resistivity_times_mean_free_path_along_worst_axis_1e-16_ohm_m2": 11.9}, "structure": {"cell": {"a": 5.355, "b": 3.095, "c": 5.409, "beta": 109.21}, "sites": [["Sc", "1a", 0, 0, 0], ["Sc", "1e", 0.5, 0.5, 0], ["Ti", "1f", 0, 0.5, 0.5], ["Ta", "1g", 0.5, 0, 0.5], ["N", "2m", 0.2461, 0, 0.7384], ["N", "2n", 0.2522, 0.5, 0.2591]], "relaxed_in": "r²SCAN", "starting_structure": "a calculated one from the Alexandria database"}, "ground_state": {"method": "r²SCAN", "program": "dft", "energy_above_hull_meV_per_atom": 60, "magnetic_order": "none"}, "notes_on_the_results": {"notes": ["The plasma frequency is 6.32 eV along b, 6.31 at 4° from a and 5.21 at 4° from the normal to the ab plane, with a root mean square of 5.97. On their own k-mesh, these sums have 0.34 states per eV and atom at the Fermi level.", "The resistivity times λ is 11.9 × 10⁻¹⁶ Ω m² at 3° from the normal to the ab plane and 8.63 across that direction, with a harmonic mean of 9.50."]}, "run_times": {"this_property": ["r²SCAN single point with band energies, 16 runs (8 atoms, 540 k-points): from 6 s (bands at 241 k-points) to 27 s (bands at 2,330 k-points) on 16 vCPUs (AMD EPYC), summing to 4.2 min.", "BoltzTraP2, band interpolation and Boltzmann transport, 3 runs (8 atoms, 4 bands): from 6 s (241 irreducible k-points) to 15 s (1,744 irreducible k-points) on 4 vCPUs (AMD EPYC), summing to 27 s.", "BoltzTraP2, band interpolation and Boltzmann transport, 2 runs (8 atoms, 4 bands): 76 s (5,083 irreducible k-points) and 9.3 min (13,982 irreducible k-points) on 32 vCPUs.", "Together these used 6.8 vCPU-hours."]}}